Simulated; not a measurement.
{"formula": "Ga2TeSe2", "space_group": "I4_1md", "property": "point defect", "of": {"defect": "Pr on Ga's site"}, "method": {"name": "HSE06 supercell at one k-point, with the atoms held where r²SCAN+rVV10 left them after a search in PBEsol, and corrected for its size, with the 4f electrons of Pr held in the core, as many as Pr³⁺ has", "program": "VASP 6.6.1, with our DFT code for the band gap and the permittivities, and pydefect 0.10.1 for the correction", "known_error": "This sort of defect wasn't checked systematically, but donors' levels deeper than 0.1 eV were 0.3 eV from measured ones on average, and anion vacancies' 0.5 eV; any level at which the 4f shell of Pr gains or loses an electron is missing, and so is any charge that needs one; it binds localised holes less deeply than our study in r²SCAN, by up to 2 eV in the widest gaps."}, "notes": ["Charges from +2 to −2 were calculated, in a supercell of 50 atoms whose images lie 10.7 Å apart. There, at one mean-value k-point, away from Γ, VASP relaxed 19 defect structures with PBEsol, and then, with r²SCAN+rVV10, the best at each charge that the defect held. A relaxation stops, often at its first step in the second functional, once it is predicted to gain under 4 meV more in the first or 8 meV in the second, and that gain is counted. One that runs out of steps may have up to 50 meV left. The size correction (after Kumagai and Oba) uses a static permittivity of 7.8 to 9.5 by axis.", "An electron that might trap itself beside it wasn't sought.", "The remaining notes are on the crystal's structure and ground state.", "The gap in r²SCAN+rVV10 is typically 20 to 30% too narrow, by our tests.", "With spin–orbit coupling a gap in r²SCAN+rVV10 is usually too narrow, so it needn't be nearer the real one than the gap without."], "caution": "Some of these results are doubtful; see the notes after them.", "structure": {"cell": {"a": 7.279, "c": 10.672}, "sites": [["Ga", "8b", 0, 0.2252, 0], ["Te", "4a", 0, 0, 0.5994], ["Se", "8b", 0, 0.2497, 0.2256]], "relaxed_in": "r²SCAN+rVV10", "starting_structure": "a calculated one from the Materials Project"}, "values": {"stable_charges": null, "transition_levels": null}, "ground_state": {"method": "r²SCAN+rVV10", "program": "our DFT code", "energy_above_hull_meV_per_atom": 0, "magnetic_order": "none"}, "notes_on_the_results": {"notes": ["VASP then ran HSE06 on six of the defect's structures and on the perfect cell, with the atoms held. Those are the states that were stable in r²SCAN or might become so, and the hybrid hasn't tested any other charge. The valence-band top is the perfect cell's highest level, moved by r²SCAN's step from its k-point to the true top, and the gap of 2.5 eV is HSE06's by our DFT code. These values leave out spin–orbit coupling, which narrows the ground state's gap by 0.17 eV.", "Its levels in HSE06 aren't settled, since the study in r²SCAN, with self-interaction taken out, traps a hole on it, and the hybrid binds it less than that study does, and by under 0.6 eV if at all, on a structure from that study.", "Counting from the valence-band top, the study from r²SCAN+rVV10's energies, in the same gap, has (+2/+1) unsettled at 0.07 eV; (+1/0) at 0.33 eV; (0/−2) at 2.11 eV. That study's energy at a charge of +1 isn't plain r²SCAN's, whose self-interaction tends to spread a carrier. The trapped hole's energy is taken from its orbital, as calculated in the same structure without that carrier.", "These further numbers aren't settled. By HSE06's own states, at +2, +1, 0, −1 and −2, the metastable (+1/0) lies 0.30 eV above the valence-band top, (+2/0) lies 0.31 eV above the valence-band top and (0/−2) lies 0.37 eV below the conduction-band bottom."]}, "run_times": {"this_property": ["Our DFT code, r²SCAN single point, 2 runs (10 atoms): 11 s (75 k-points) and 16 s (5×5×5 k-mesh) on 4 vCPUs (Intel Xeon 6975P-C).", "Our DFT code, r²SCAN single point with band energies, 3 runs (10 atoms, 75 k-points): from 13 s (bands at 4 k-points) to 23 s (bands at 43 k-points) on 4 vCPUs, summing to 56 s.", "Our DFT code, HSE06 single point with band energies (10 atoms, 75 k-points, bands at 1 k-point): 83 s on 16 vCPUs (AMD EPYC).", "Our DFT code, r²SCAN DFPT Γ-point phonons, permittivity and Born charges with their ground state (10 atoms, 75 k-points, further k-points of its own for the field's response): 49 s on 16 vCPUs (AMD EPYC).", "pydefect, finite-size charge corrections, 36 runs: 2 to 5 s each on 4 vCPUs, summing to 1.8 min.", "Its runs, timed or not, include those on the perfect crystal, and the semilocal search for the defect's structures."]}}